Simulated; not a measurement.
{"formula": "CsCdUBr6", "space_group": "P312", "property": "refractive index and optical absorption", "method": {"name": "r²SCAN+U by independent particles, moved to HSE06's gap, without excitons, local fields, phonons or spin–orbit coupling", "program": "dft", "known_error": "We have no test on magnets, and in our tests on 54 other crystals with direct gaps over 1.2 eV, it missed the refractive index measured below the gap by 3% on average."}, "notes": ["In a magnet one shift for all transitions is crude, and those within an ion's own shell, which colour many such crystals, are missing. With uranium, spin–orbit coupling could lower the edge by anything from almost nothing to about 1.2 eV, and no value from this spectrum is corrected for that. If p, d or f levels of uranium form a band edge, spin–orbit coupling mixes them, which can brighten a weak or forbidden transition, though not one that parity forbids, and can shrink the spread between polarisations. r²SCAN+U misplaces the f levels of uranium, so the transitions from or to them are unreliable.", "Spin–orbit coupling, which is left out, splits a partly filled f shell, and may change the gap and this spectrum markedly.", "The onsets share the error of HSE06's gap. We have no test on such magnets, and in our tests on four magnetic dioxides of actinides HSE06 missed the measured gap by 0.3 eV on average.", "The remaining notes are on the crystal's structure and ground state.", "The ground state's moments on uranium are the spins alone, without the orbital moments that spin–orbit coupling brings. The real moments on uranium, and their order, may be quite different, or they may vanish.", "In our tests on UO₂, CeO₂ and CeF₃, the gap in r²SCAN+U was about 1 to 3 eV too narrow (against the measured gaps in Chen and Kaltsoyannis, J. Phys. Chem. C 126, 11426, 2022; Lukens et al., Chemical Science, 2023; and Itoh et al., Journal of Luminescence, 2009).", "With spin–orbit coupling a gap in r²SCAN+U is usually too narrow, so it needn't be nearer the real one than the gap without.", "r²SCAN+U can choose the wrong magnetic order, or give one to a crystal that really has none."], "caution": "The crystal's structure or ground state is in some doubt; see the notes after the results.", "structure": {"cell": {"a": 7.405, "c": 8.105}, "sites": [["Cs", "1a", 0, 0, 0], ["Cd", "1d", "1/3", "2/3", 0.5], ["U", "1f", "2/3", "1/3", 0.5], ["Br", "6l", 0.0136, 0.3775, 0.2964]], "relaxed_in": "r²SCAN+U (U = 1 eV on uranium)", "starting_structure": "a calculated one from the Alexandria database"}, "values": {"refractive_index_at_long_wavelengths": 1.75, "electronic_permittivity": 3.07, "refractive_index_at_589_nm": 1.83, "refractive_index_at_589_nm_by_polarisation": {"across c": 1.85, "along c": 1.78}, "birefringence_at_long_wavelengths": 0.029, "birefringence_at_589_nm": 0.072, "abbe_number": null, "onset_of_direct_absorption_at_1_per_μm_eV": 2.39, "onset_above_band_gap_eV": 0.2, "onset_of_direct_absorption_at_10_per_μm_eV": 2.59, "direct_absorption_at_589_nm_per_μm": 0, "efficiency_of_an_ideal_solar_cell_0.5_μm_thick_by_direct_absorption_percent": 8.4}, "ground_state": {"method": "r²SCAN+U", "program": "dft", "energy_above_hull_meV_per_atom": 36, "magnetic_order": "ferromagnetic", "kind_of_order_is_decided_in_this_method": false}, "notes_on_the_results": {"notes": ["Every transition is moved up by 0.56 eV, which makes the least direct gap 2.20 eV, as in HSE06. That is also its band gap, to within 0.02 eV.", "The transition across r²SCAN+U's least direct gap, at Γ, is weak: its Kane energy 2|p|²/m is 0.10 eV, as a mean over polarisations (0.15 across c and 0.00 along c). That is summed over the 2 transitions within about 0.03 eV of the lowest. The first transition at that point whose mean Kane energy is 1 eV or more lies 2.69 eV higher.", "Some polarisation reaches 1 per μm at 2.35 eV, and at 2.58 eV all of them do, a spread of 0.23 eV. By axis, it is first reached at 2.35 eV across c and 2.58 eV along c.", "Up to 9 eV, the mean ε₂, smoothed by 0.1 eV, has 5 peaks, of which the lowest in energy and the most prominent are 0.63 at 2.6 eV, 1.8 at 5.3 eV, 3.8 at 6.7 eV and 4.7 at 8.3 eV.", "The mean index rises by 0.1857 from 656 to 486 nm, for an Abbe number of 4.5, which doesn't count, since the crystal absorbs at or near those wavelengths.", "Sunlight (AM1.5G) offers 10.7 mA/cm² above the band gap of 2.19 eV, of which a film 500 nm thick on a mirror, with no reflection at its front, absorbs 4.9. With only the radiative loss of a perfect absorber with that gap, a film's efficiency would be 8.4%.", "The remaining notes are on the crystal's structure and ground state.", "The magnetic order is undecided, since the lowest states are too close to rank with confidence. The spins lie 7.4 Å or more apart and hardly couple, so they would be paramagnetic at all but the lowest temperatures."]}, "run_times": {"this_property": ["HSE06 single point with band energies, 2 runs (9 atoms, 3×3×3 k-mesh, bands at 3 k-points, spin-polarised): 2.1 to 2.8 min each on 16 vCPUs (Intel Xeon).", "PBEsol+U single point, 8 runs (9 atoms, 2×2×2 k-mesh, spin-polarised): 8 s to 3.1 min each on 4 vCPUs (Intel Xeon), summing to 14 min.", "PBEsol+U search for the lowest filling of the orbitals (9 atoms, 2×2×2 k-mesh, spin-polarised, light settings): 2.9 min on 4 vCPUs (Intel Xeon).", "r²SCAN+U single point with independent-particle optics, 2 runs (9 atoms, 150 k-points, spin-polarised): 63 s (1 k-point for the optics, 33 empty bands) and 30 min (76 empty bands, k·p interpolation between the k-points) on 4 vCPUs.", "Together these used 4.5 vCPU-hours."]}}